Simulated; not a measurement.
{"formula": "Zn3P2S8", "space_group": "P-4n2", "property": "point defect", "of": {"defect": "interstitial H"}, "method": {"name": "r²SCAN supercell at one k-point, searched from several starting structures in PBEsol, corrected for its size, and set against HSE06's band edges", "program": "VASP 6.6.1, with our DFT code for the band edges and the permittivity, and pydefect 0.10.1 for the correction"}, "notes": ["Charges from +1 to −1 were calculated, in a supercell of 52 atoms whose images lie 11.1 Å apart. There, at one mean-value k-point, away from Γ, VASP relaxed eleven defect structures with PBEsol, and then, with r²SCAN, the best at each charge that the defect held. A relaxation stops, often at its first step in the second functional, once it is predicted to gain under 4 meV more in the first or 8 meV in the second, and that gain is counted. One that runs out of steps may have up to 50 meV left. The size correction (after Kumagai and Oba) uses a static permittivity of 8.0 to 9.2 by axis.", "Only its likeliest places were calculated, so a lower one may have been missed. Only the nearest neighbours are listed, so longer bonds may be left out. HSE06 often makes so wide a gap too narrow, by a few tenths of an eV or, in the widest, by over 2 eV, so levels may lie further from one edge or both than is given, and one just inside the true gap may be missed. The edges' error also passes into the formation energies of charged states, and of those with a shallow or localised carrier.", "The remaining notes are on the crystal's structure and ground state.", "The gap in r²SCAN is typically 20 to 30% too narrow, by our tests."], "values": {"host_band_gap_eV": 3.46, "stable_charges": [1, -1], "transition_levels": [{"charges": "+1/-1", "above_valence_band_eV": 1.96, "below_conduction_band_eV": 1.49}], "formation_energy_with_fermi_level_at_valence_band_top_eV": {"+1": -0.25, "0": 1.91, "-1": 3.67}, "formation_energy_with_fermi_level_in_mid_gap_eV": 1.48, "growth_for_these_energies": {"favours_the_defect": "most", "chemical_potentials_from_elements_at_0_K_eV": {"H": -0.71}, "in_equilibrium_with": ["H₂ gas at 1000 K and 1 bar"]}, "capture_of_a_carrier": {"charge_before": -1, "captures": "hole", "zero_phonon_line_eV": 1.76, "relaxation_energy_eV": 0.62, "mean_phonon_energy_meV": null, "huang_rhys_factor": null, "classical_barrier_to_nonradiative_capture_eV": null, "emission_peak_if_radiative_eV": 1.14, "emission_width_at_300_K_eV": 0.46}}, "structure": {"cell": {"a": 7.833, "c": 9.096}, "sites": [["Zn", "2a", 0, 0, 0], ["Zn", "4h", 0, 0.5, 0.0154], ["P", "4f", 0.2423, 0.2577, 0.25], ["S", "8i", 0.0235, 0.7485, 0.8622], ["S", "8i", 0.0312, 0.237, 0.3749]], "relaxed_in": "r²SCAN", "starting_structure": "a measured one from the Crystallography Open Database"}, "ground_state": {"method": "r²SCAN", "program": "our DFT code", "energy_above_hull_meV_per_atom": 0, "magnetic_order": "none"}, "notes_on_the_results": {"notes": ["Aligned by the mean electrostatic potential, HSE06's valence-band top lies 0.44 eV below r²SCAN's, and its conduction-band bottom 0.30 eV above r²SCAN's, whose gap is 2.72 eV with the supercell's settings. Unless it is said below, a deep level stays put while those edges move, so its depth changes by that edge's shift.", "The level (+1/−1) takes more than one electron at once (negative U), and there the charge 0 lies 0.20 eV higher.", "At a charge of +1, it has 1 S at 1.36 Å. At a charge of −1, it has 1 S at 1.34 Å.", "At a charge of −1 the defect can capture a hole from the valence-band top, which frees 1.76 eV. The atoms then rearrange, by 11.0 amu^½ Å in mass-weighted distance, and give 0.62 eV to phonons, so the emission peaks at 1.14 eV. Of that relaxation, 0.08 eV is the correction for the cell's size, mostly for the ions' polarisation beyond it. The motion and its forces are only those within the cell. An atom moves by 1.5 Å or more, so that distance is too long if a like site lies nearer. By the forces that set off that motion, the phonons' mean energy is 42 meV, and so the Huang–Rhys factor is 15. That makes the band 0.38 eV wide at half its height in the cold, and 0.46 eV at 300 K. The two states' parabolas cross 0.53 eV up, which is the classical barrier to capture without light. Any error in HSE06's gap passes into these energies. This capture is at the level (0/−1), 1.76 eV above the valence-band top and 1.70 eV below the conduction-band bottom. That isn't among the levels above, since the state at a charge of 0 misses being stable by 0.20 eV where it comes nearest. In that state, with one unpaired electron and 84% of the atoms' spin on two S and one P, it has 1 S at 1.35 Å. One pair of parabolas doesn't describe so long a move, so the phonons' energy, the Huang–Rhys factor and the barrier can't be trusted. The hole is taken from its band's edge, though by this method it first traps itself in this crystal, by 0.15 eV, which would lower the zero-phonon line by as much. In our tests in GaN, this method's emission peaks were 0.15 to 0.9 eV too low.", "H is bonded at −1 as it is at +1, so it isn't a hydride there, and the two electrons are on the host.", "H₂ is taken as no richer than at 1000 K and 1 bar, and all else is at 0 K. Steam and hydrogen's other gaseous compounds are counted only as solids at 0 K, so in a crystal that hydrogen reduces easily the true formation energy is higher. With the Fermi level less than 0.25 eV above the valence-band top its energy is below zero, so it would form until it had pushed the Fermi level back."], "on_the_method": {"known_error": "This sort of defect wasn't checked systematically, but donors' levels deeper than 0.1 eV were 0.4 eV from measured ones on average, and anion vacancies' 0.6 eV; formation energies were 0.5 eV off for Schottky and Frenkel pairs, nearly all in halides, and a like calculation of neutral oxygen vacancies was 0.8 eV off."}}, "run_times": {"this_property": ["Our DFT code, r²SCAN single point (26 atoms, 3×3×3 k-mesh): 17 s on 4 vCPUs (AMD EPYC).", "Our DFT code, HSE06 single point with band energies (26 atoms, 3×3×3 k-mesh, bands at 1 k-point): 2.6 min on 16 vCPUs (AMD EPYC).", "Our DFT code, r²SCAN single point with band energies (26 atoms, 32 k-points, bands at 4 k-points): 17 s on 4 vCPUs (AMD EPYC).", "Our DFT code, r²SCAN DFPT Γ-point phonons, permittivity and Born charges with their ground state (26 atoms, 36 k-points, further k-points of its own for the field's response): 1.7 min on 16 vCPUs (AMD EPYC).", "pydefect, finite-size charge corrections, 12 runs: 2 to 3 s each on 4 vCPUs, summing to 27 s.", "Its runs, timed or not, include those on the perfect crystal, and any on an element, but not those behind its hull of competing phases."]}}